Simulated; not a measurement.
{"material": "amorphous SiO₂/largely crystalline HfO₂ with an oxide layer of 75% Y and 25% Lu", "family": "dipole layers between amorphous silica and largely crystalline hafnia", "design": {"dopant": "Y", "codopant": "Lu", "share": 25}, "added_cations_1e14_per_cm2": {"Lu": 1.81, "Y": 5.44}, "method": "Learned potentials made this structure. NEP89 quenched the two films, and PET-MAD relaxed them, and then, with every mass set to 25 u, melted the middle of the stack at 5000 K, held it at 3200 K for 4.5 ps, cooled it to 1400 K in 9 ps and then to 100 K, and relaxed it. r²SCAN at 500 eV (PAW, Γ point, dipole correction) then relaxed it for up to 12 steps, towards 0.12 eV/Å. Atoms tagged 0 stayed where the potentials put them, and those tagged 2 moved as one body. The undoped stacks' and crystalline oxides' values were calculated beforehand in the DFT code, with the same PAW files. A threshold shift is the vacuum step of a blank, which is the same stack with a layer of HfO₂, less this stack's.", "check_against_measurements": "This method missed its check: for six elements, differences between mean shifts were 0.32 V off, where 0.25 was allowed and predicting no change gives 0.44. That supports a large change's direction, and not its size. The other quantities are unchecked. No measured shift was compared for Lu. Measured with Y alone, in other stacks: −0.14 V for 0.1 nm of its oxide, and −0.22 V for 0.7 nm (Zheng et al., IEEE Transactions on Electron Devices, 2022).", "limits": "There is no silicon channel, gate metal or fixed charge, and the layer was put at the interface by hand. The potentials have no explicit long-range electrostatics. PET-MAD's energies favour large dipoles more than r²SCAN's do, so it probably exaggerates differences between layers. The slab's free faces can set its gap. The melt's height is fixed by an assumed volume for each oxide, which the added thickness mostly repeats.", "note": "This is one small glass. Its step scatters from glass to glass by 0.6 to 1.2 V, depending on the layer, so only the mean of many is a prediction. A state's shares are as the DFT code divides it among the atoms, and another division would give other shares.", "zero_of_the_shifts": "The blank only adds HfO₂ to HfO₂, which should shift nothing, yet its vacuum step lies 0.26 ± 0.05 V from that of the stack with no layer, for an unknown cause. So the zero of these shifts is unsure by about that much, and those from the blank were mostly more negative than the measured ones.", "threshold_shift_of_all_cells_V": {"mean": -0.288, "standard_error": 0.077, "cells": 128, "mean_from_the_stack_with_no_layer": -0.024}, "r2SCAN": {"vacuum_step_hafnia_less_silica_eV": -4.0, "slab_gap_eV": 2.516, "highest_filled_state_shares": {"O": 0.9, "Si": 0.03, "Hf": 0.0, "Lu": 0.05, "Y": 0.01}, "lowest_empty_state_shares": {"O": 0.39, "Si": 0.0, "Hf": 0.61, "Lu": 0.0, "Y": 0.0}, "threshold_shift_V": 2.001, "largest_force_left_eV_per_angstrom": 0.109, "dopants": {"Lu": {"effective_coordination_number": 4.37, "oxygen_bond_angstrom": 2.14, "share_of_its_oxygens_on_Si": 0.78, "share_of_its_oxygens_on_Hf": 0.22}, "Y": {"effective_coordination_number": 5.02, "oxygen_bond_angstrom": 2.257, "share_of_its_oxygens_on_Si": 0.6, "share_of_its_oxygens_on_Hf": 0.48}}, "Si_O_Si_bridges": 39, "oxygens_on_one_Si": 18, "O_O_bonds": 0}, "HSE06_on_that_structure": {"vacuum_step_hafnia_less_silica_eV": -4.273, "slab_gap_eV": 3.496}, "structure_from_the_learned_potentials": {"cell_angstrom": [10.5, 10.5, 29.0], "elements": "O O O O Si O O Si O O O Si O O Si O O Si O O O O O O O O O O Si O Si O Si O O Si O Si O O O O Si O Si O O Si O O Si Si Si O O Si O O O O O Si Si O Si Si O Si Si Si O O O O O O O O O O O Hf Hf O Hf Hf O O O O O O O O O O O O O Hf O Hf O Hf O O O Hf O O O O Hf O O O O O Hf O Hf O Hf Hf Hf Hf Hf Hf Hf Hf O O O Hf Hf O O Hf O O O Hf O Hf O Lu Y Y O O O O O O O O O Y O Y O Y Y Lu", "tags": "10111101010011110011001101001001100010001001010101010111000000010100100111211111222121211122212122222212121112221111221211211111212212222222111211111111111111111111", "positions_angstrom": [[1.038, 1.851, 9.856], [8.316, 8.392, 5.35], [7.575, 2.541, 13.068], [9.69, 1.854, 11.672], [0.012, 2.82, 10.689], [2.944, 4.865, 13.106], [6.318, 6.711, 5.171], [4.504, 3.513, 10.296], [1.421, 1.264, 5.425], [3.897, 10.007, 10.079], [6.534, 1.057, 5.85], [5.37, 5.598, 5.863], [2.337, 8.32, 11.309], [4.282, 4.925, 9.435], [8.877, 1.587, 13.027], [2.092, 2.441, 13.574], [9.181, 1.003, 5.491], [1.27, 0.757, 8.722], [8.351, 0.04, 12.938], [6.233, 0.398, 10.452], [0.269, 9.429, 5.626], [5.67, 9.144, 5.658], [2.595, 6.616, 16.016], [3.282, 7.522, 8.984], [2.613, 5.385, 7.466], [5.132, 1.468, 13.026], [7.86, 4.992, 8.027], [8.038, 2.604, 7.208], [5.97, 2.894, 12.886], [3.978, 0.631, 5.626], [2.709, 4.539, 6.082], [9.22, 6.071, 10.025], [7.015, 7.242, 13.677], [3.137, 3.019, 6.379], [5.168, 0.045, 7.923], [8.206, 8.943, 8.25], [1.458, 9.71, 9.296], [0.126, 0.5, 6.009], [1.202, 4.577, 5.49], [2.591, 0.856, 7.795], [3.203, 3.116, 11.169], [9.595, 8.329, 7.672], [6.825, 8.054, 5.933], [5.59, 3.872, 14.088], [2.78, 1.459, 6.294], [4.675, 2.194, 9.336], [8.992, 4.563, 5.688], [1.312, 6.647, 15.014], [10.44, 6.802, 5.697], [0.832, 3.839, 11.661], [10.389, 5.257, 6.17], [2.759, 8.862, 9.833], [3.793, 6.082, 8.307], [10.497, 7.558, 15.401], [9.529, 3.543, 9.652], [1.483, 8.443, 12.666], [3.939, 5.173, 5.194], [8.042, 10.459, 7.685], [7.034, 8.044, 7.562], [0.086, 0.824, 7.621], [4.993, 6.322, 7.264], [9.786, 8.22, 6.056], [7.77, 4.099, 6.678], [8.231, 8.897, 9.834], [9.235, 4.966, 8.897], [5.014, 0.58, 9.444], [6.305, 4.276, 6.019], [5.329, 0.082, 6.3], [2.285, 3.608, 12.4], [7.97, 1.132, 6.573], [10.423, 5.112, 7.805], [6.738, 7.863, 12.206], [5.008, 8.667, 17.736], [10.097, 3.616, 20.015], [5.694, 7.107, 23.774], [9.796, 7.101, 20.219], [9.743, 0.159, 20.162], [4.608, 1.725, 18.022], [4.475, 0.068, 20.097], [7.587, 4.978, 18.905], [8.457, 1.856, 22.012], [1.737, 8.852, 23.401], [4.323, 0.104, 22.301], [3.034, 3.73, 16.122], [9.571, 3.606, 22.301], [5.814, 5.491, 19.645], [5.735, 5.35, 21.818], [2.084, 9.035, 17.996], [6.976, 7.346, 19.628], [7.478, 2.176, 18.65], [8.136, 7.102, 23.827], [2.884, 0.103, 23.825], [3.208, 5.354, 22.013], [1.916, 7.2, 13.613], [0.444, 7.105, 23.773], [6.977, 10.363, 19.594], [5.694, 3.603, 23.776], [0.487, 8.852, 21.816], [2.885, 3.603, 23.829], [1.736, 5.353, 23.401], [8.136, 0.103, 23.825], [6.989, 8.852, 23.402], [1.773, 0.134, 19.815], [1.737, 1.851, 23.401], [7.735, 7.02, 16.712], [0.485, 5.354, 21.815], [9.561, 8.874, 18.297], [0.685, 8.906, 19.603], [4.504, 7.102, 20.122], [3.208, 1.855, 22.012], [8.459, 8.853, 22.012], [8.456, 5.354, 22.011], [8.89, 3.609, 18.158], [1.689, 9.804, 13.551], [2.367, 0.889, 16.214], [2.122, 2.267, 18.583], [8.136, 3.605, 23.828], [5.735, 1.845, 21.819], [5.616, 8.846, 19.675], [0.484, 1.844, 21.817], [3.577, 3.629, 17.958], [4.91, 3.584, 20.025], [6.988, 1.852, 23.403], [5.788, 1.672, 19.641], [2.934, 0.395, 18.041], [0.681, 5.539, 19.741], [0.561, 1.734, 19.74], [6.254, 8.759, 15.956], [4.322, 3.605, 22.305], [8.501, 0.214, 18.327], [2.885, 7.103, 23.826], [5.736, 8.851, 21.818], [2.281, 4.931, 18.769], [9.573, 0.104, 22.3], [6.988, 5.353, 23.403], [3.208, 8.853, 22.011], [0.444, 3.605, 23.771], [4.323, 7.105, 22.302], [5.695, 0.104, 23.774], [0.444, 0.104, 23.773], [9.182, 3.781, 16.258], [8.57, 7.015, 18.47], [1.763, 7.227, 19.781], [9.573, 7.104, 22.299], [0.642, 5.137, 14.943], [9.077, 5.788, 15.409], [6.302, 10.121, 12.377], [3.344, 0.637, 14.245], [5.726, 3.583, 11.394], [7.557, 10.095, 16.731], [9.946, 1.705, 18.017], [10.347, 8.395, 12.477], [9.993, 5.557, 18.088], [5.104, 9.792, 14.755], [4.798, 5.337, 17.926], [5.735, 6.986, 14.665], [7.731, 8.523, 14.487], [3.179, 7.088, 18.062], [9.867, 1.493, 14.342], [0.901, 2.922, 15.385], [8.144, 6.107, 13.546], [4.159, 5.246, 14.74], [9.785, 9.556, 14.343], [8.748, 7.558, 11.261]]}, "structure_after_r2SCAN": {"cell_angstrom": [10.5, 10.5, 29.0], "elements": "O O O O Si O O Si O O O Si O O Si O O Si O O O O O O O O O O Si O Si O Si O O Si O Si O O O O Si O Si O O Si O O Si Si Si O O Si O O O O O Si Si O Si Si O Si Si Si O O O O O O O O O O O Hf Hf O Hf Hf O O O O O O O O O O O O O Hf O Hf O Hf O O O Hf O O O O Hf O O O O O Hf O Hf O Hf Hf Hf Hf Hf Hf Hf Hf O O O Hf Hf O O Hf O O O Hf O Hf O Lu Y Y O O O O O O O O O Y O Y O Y Y Lu", "tags": "10111101010011110011001101001001100010001001010101010111000000010100100111211111222121211122212122222212121112221111221211211111212212222222111211111111111111111111", "positions_angstrom": [[0.985, 1.827, 9.871], [8.316, 8.392, 5.35], [7.454, 2.678, 13.038], [9.607, 1.924, 11.661], [-0.073, 2.819, 10.615], [2.796, 4.991, 12.892], [6.318, 6.711, 5.171], [4.446, 3.544, 10.239], [1.421, 1.264, 5.425], [3.977, 10.029, 10.131], [6.534, 1.057, 5.85], [5.37, 5.598, 5.863], [2.343, 8.374, 11.296], [4.258, 4.969, 9.449], [8.698, 1.667, 12.946], [1.93, 2.557, 13.42], [9.181, 1.003, 5.491], [1.27, 0.757, 8.722], [8.143, 0.142, 12.826], [6.283, 0.603, 10.346], [0.269, 9.429, 5.626], [5.67, 9.144, 5.658], [2.306, 6.676, 15.865], [3.313, 7.544, 8.985], [2.613, 5.385, 7.466], [5.018, 1.542, 12.918], [7.86, 4.992, 8.027], [8.038, 2.604, 7.208], [5.841, 2.972, 12.832], [3.978, 0.631, 5.626], [2.709, 4.539, 6.082], [9.257, 6.054, 10.038], [6.723, 7.338, 13.432], [3.137, 3.019, 6.379], [5.168, 0.045, 7.923], [8.206, 8.943, 8.25], [1.51, 9.73, 9.303], [0.126, 0.5, 6.009], [1.202, 4.577, 5.49], [2.591, 0.856, 7.795], [3.139, 3.116, 11.095], [9.595, 8.329, 7.672], [6.825, 8.054, 5.933], [5.398, 3.942, 14.028], [2.78, 1.459, 6.294], [4.607, 2.248, 9.261], [8.992, 4.563, 5.688], [1.042, 6.702, 14.848], [10.44, 6.802, 5.697], [0.736, 3.918, 11.494], [10.389, 5.257, 6.17], [2.813, 8.888, 9.817], [3.793, 6.082, 8.307], [10.231, 7.625, 15.222], [9.432, 3.502, 9.584], [1.342, 8.512, 12.537], [3.939, 5.173, 5.194], [8.042, 10.459, 7.685], [7.034, 8.044, 7.562], [0.086, 0.824, 7.621], [4.993, 6.322, 7.264], [9.786, 8.22, 6.056], [7.77, 4.099, 6.678], [8.166, 8.9, 9.834], [9.235, 4.966, 8.897], [5.013, 0.659, 9.392], [6.305, 4.276, 6.019], [5.329, 0.082, 6.3], [2.168, 3.698, 12.232], [7.97, 1.132, 6.573], [10.423, 5.112, 7.805], [6.428, 7.922, 11.967], [4.683, 8.851, 17.471], [9.785, 3.807, 19.741], [5.391, 7.311, 23.474], [9.475, 7.29, 19.93], [9.424, 0.364, 19.871], [4.325, 1.915, 17.748], [4.161, 0.263, 19.809], [7.291, 5.166, 18.655], [8.153, 2.06, 21.712], [1.434, 9.056, 23.1], [4.02, 0.308, 22.001], [2.768, 3.869, 15.902], [9.267, 3.81, 22.001], [5.522, 5.695, 19.35], [5.432, 5.554, 21.518], [1.768, 9.222, 17.727], [6.667, 7.548, 19.303], [7.171, 2.355, 18.37], [7.833, 7.306, 23.526], [2.581, 0.307, 23.525], [2.904, 5.558, 21.713], [1.715, 7.263, 13.496], [0.14, 7.309, 23.472], [6.667, 10.557, 19.295], [5.391, 3.807, 23.476], [0.183, 9.056, 21.515], [2.581, 3.807, 23.528], [1.433, 5.557, 23.1], [7.832, 0.307, 23.524], [6.686, 9.056, 23.102], [1.451, 0.323, 19.539], [1.434, 2.055, 23.1], [7.424, 7.142, 16.439], [0.182, 5.558, 21.514], [9.247, 9.066, 18.006], [0.374, 9.099, 19.295], [4.199, 7.307, 19.85], [2.904, 2.059, 21.712], [8.156, 9.057, 21.711], [8.153, 5.558, 21.71], [8.561, 3.782, 17.871], [1.485, 9.878, 13.428], [2.118, 1.048, 15.976], [1.834, 2.448, 18.319], [7.832, 3.809, 23.528], [5.432, 2.049, 21.518], [5.324, 9.044, 19.373], [0.181, 2.048, 21.516], [3.29, 3.817, 17.719], [4.612, 3.779, 19.752], [6.684, 2.056, 23.102], [5.491, 1.862, 19.346], [2.656, 0.569, 17.794], [0.358, 5.72, 19.434], [0.252, 1.929, 19.434], [5.977, 8.852, 15.698], [4.019, 3.809, 22.004], [8.191, 0.411, 18.021], [2.581, 7.307, 23.526], [5.432, 9.055, 21.518], [1.986, 5.105, 18.547], [9.27, 0.308, 21.999], [6.684, 5.557, 23.102], [2.904, 9.057, 21.711], [0.141, 3.809, 23.47], [4.019, 7.309, 22.001], [5.391, 0.308, 23.474], [0.14, 0.308, 23.472], [8.78, 3.915, 15.992], [8.276, 7.2, 18.166], [1.431, 7.416, 19.5], [9.27, 7.308, 21.999], [0.365, 5.206, 14.749], [8.791, 5.884, 15.143], [6.117, 10.166, 12.154], [3.153, 0.74, 14.002], [5.649, 3.657, 11.346], [7.24, 10.224, 16.484], [9.654, 1.897, 17.72], [10.213, 8.454, 12.322], [9.685, 5.728, 17.78], [4.82, 9.838, 14.512], [4.509, 5.534, 17.654], [5.471, 7.075, 14.447], [7.46, 8.609, 14.238], [2.883, 7.281, 17.823], [9.68, 1.523, 14.273], [0.7, 2.979, 15.172], [7.891, 6.231, 13.269], [3.946, 5.355, 14.549], [9.599, 9.632, 14.143], [8.593, 7.494, 11.221]]}, "run_times": ["melt and quench of 2 cells with the learned potential PET-MAD, 64 runs (164 atoms): 2,551 to 5,134 s each on 4 vCPUs (AMD EPYC, Intel Xeon).", "r²SCAN relaxation, 128 runs (164 atoms): 140 to 786 s each on 16 vCPUs (AMD EPYC, Intel Xeon).", "HSE06 single point, 4 runs (164 atoms): 558 to 772 s each on 16 vCPUs (AMD EPYC)."]}